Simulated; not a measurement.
{"formula": "Ca5MgPd6", "space_group": "Immm", "property": "plasma frequency and Fermi velocity", "method": {"name": "r²SCAN", "program": "The DFT code and BoltzTraP2 26.3.1", "known_error": "In our tests on 28 metals, its plasma frequencies missed the measured ones by 13% in the median and were mostly too high, most of all in the magnets Fe and FeSn, at 1.7 and 2.6 times the measured."}, "notes": ["BoltzTraP2 interpolated the bands from 980 irreducible k-points. The sums over the Fermi surface are at 300 K, without spin–orbit coupling. The plasma frequency is Drude's, unscreened. All electrons are taken to have one mean free path λ, which isn't calculated. Correlations that make electrons heavier are left out."], "values": {"plasma_frequency_eV": 4.57, "rms_fermi_velocity_1e5_m_per_s": 6.92, "resistivity_times_mean_free_path_1e-16_ohm_m2": 17.4, "lowest_plasma_frequency_eV": 4.45, "highest_plasma_frequency_eV": 4.64, "resistivity_times_mean_free_path_along_best_axis_1e-16_ohm_m2": 17.1, "resistivity_times_mean_free_path_along_worst_axis_1e-16_ohm_m2": 18.1}, "structure": {"cell": {"a": 4.87, "b": 6.92, "c": 14.624}, "sites": [["Ca", "2a", 0, 0, 0], ["Ca", "4i", 0, 0, 0.3316], ["Ca", "4j", 0.5, 0, 0.1653], ["Mg", "2d", 0.5, 0, 0.5], ["Pd", "4h", 0, 0.2264, 0.5], ["Pd", "8l", 0, 0.2651, 0.1572]], "relaxed_in": "r²SCAN", "starting_structure": "a calculated one from the Alexandria database"}, "ground_state": {"method": "r²SCAN", "program": "dft", "energy_above_hull_meV_per_atom": 36, "magnetic_order": "none"}, "notes_on_the_results": {"notes": ["The plasma frequency is 4.64 eV along a, 4.62 along c and 4.45 along b, with a root mean square of 4.57. On their own k-mesh, these sums have 0.34 states per eV and atom at the Fermi level.", "The resistivity times λ is 17.1 × 10⁻¹⁶ Ω m² along a, 17.1 along c and 18.1 along b, with a harmonic mean of 17.4."]}, "run_times": {"this_property": ["r²SCAN single point with band energies, 7 runs (12 atoms, 200 k-points): from 13 s (bands at 65 k-points) to 40 s (bands at 320 k-points) on 16 vCPUs (AMD EPYC), summing to 3.1 min.", "BoltzTraP2, band interpolation and Boltzmann transport, 4 runs (12 atoms): from 7 s (6 bands, 65 irreducible k-points) to 13 s (7 bands, 980 irreducible k-points) on 4 vCPUs (AMD EPYC), summing to 39 s.", "Together these used 52 vCPU-minutes."]}}